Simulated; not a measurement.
{"material": "GaN with Ca on 8.33% of the cation sites and Ti on 8.33% of the cation sites, stress-free", "wanted": "its permittivity, stiffness and piezoelectric constants", "series": ["Wurtzites with 4 Ca on cation sites and 4 Ti on cation sites, in a cell of 48 formula units, stress-free: the host changes", "GaN with 4 X on cation sites and 4 Ti on cation sites, in a cell of 48 formula units, stress-free: the element X changes", "GaN with n Ca on cation sites and n Ti on cation sites, in a cell of 48 formula units, stress-free: the number n changes", "GaN with 4 Ca on cation sites and 4 X on cation sites, in a cell of 48 formula units, stress-free: the element X changes"], "method": "Plane-wave PAW DFT in our DFT code, at 0 K, in a neutral periodic cell of 48 formula units, Ga40Ca4Ti4N48, with a smooth cutoff centred at 570 eV (510 in HSE06). Structures were searched with the learned potential PET-MAD, and relaxed on the forces of r²SCAN+rVV10. The cations are in one fixed quasi-random arrangement. The cell's a and c are relaxed, and it keeps its hexagonal shape. Values in r²SCAN, PBEsol, LDA and HSE06 are each relaxed again in that functional, on its own lattice. Gaps are between the last filled and the first empty level on four k-points that include Γ, after a search for lower electronic states. Optical permittivities and Born charges are by perturbation theory, on k-points that our DFT code refines. The ions' harmonic response, the stiffness and the Berry phases are by finite differences on a shifted 2×2×2 k-mesh, and in HSE06 on those four points.", "definitions": "Permittivities are relative and at fixed strain, stiffnesses are at fixed field, and piezoelectric constants are the proper ones. All are those of one domain, with no part from moving walls, hopping defects or a change of phase. Axis 3 is c, from a cation to the anion that it bonds along c, and the tensors are averaged about it. d33f = e33/C33 and e31f = e31 − e33·C13/C33 are a clamped film's, kt² = e33²/(e33² + ε₀·ε33·C33), and the sound speed is the longitudinal one at open circuit. The effective polar frequency is that at which one vibration with all the Born charges' strength would give the ions' part of the permittivity. The shifts are means along axis 3, for a field or a strain along it, and linearity is tested only there. Coordinations are Hoppe's effective ones.", "known_errors": ["Mean errors of r²SCAN+rVV10 against measurements at room temperature, with marks that were set beforehand: undoped wurtzites' stiffness, 5% on 15 values (mark 10%); undoped wurtzites' piezoelectric constants, 17% on 6 values (mark 20%); undoped wurtzites' static permittivity, 8% on 5 values (mark 15%); d33 in wurtzite alloys other than AlScN, 57% on 4 values (mark 30%), which misses; their gain in d33, 37% on 6 changes with doping (mark 50%); wurtzites' optical permittivity, 12% on 11 values (mark 10%) and 37% on 5 changes with doping (mark 50%), which misses.", "For GaN alone, the sizes were off by these amounts: static permittivity +0 to +1% (2 values); stiffness −2 to +5% (5 values); optical permittivity +1% (1 value).", "Most alloys' measured values are films' or resonators', and laboratories differ by up to about half, so that error may not all be the method's. Strained films, GaN's piezoelectric constants and hosts other than AlN, GaN and ZnO weren't checked against measurements.", "Against denser k-meshes, in three alloys, the semilocal permittivities, stiffnesses and e33 moved by 0.2% at most, and the shears' e by under 2%.", "In 8 polar cells VASP, along our DFT code's patterns of shifts, differed on average by 12.6% in the ions' part of ε33, 1.2% in e33 and 0.3% in C33.", "In 12 nitride alloys, the standard deviation between two or three quasi-random arrangements was 0 to 8% in e33, 1 to 12% in d33f and 0 to 5% in ε33."], "phases": {"wurtzite": {"static_permittivity_33": {"r²SCAN+rVV10": 13.01, "r²SCAN": 13.14, "PBEsol": 13.94, "LDA": 13.39, "HSE06": 12.77}, "static_permittivity_11": {"r²SCAN+rVV10": 10.69, "r²SCAN": 10.76, "PBEsol": 11.37, "LDA": 10.99, "HSE06": 10.34}, "optical_permittivity_33": {"r²SCAN+rVV10": 6.01, "r²SCAN": 5.99, "PBEsol": 6.58, "LDA": 6.43, "HSE06": 5.55}, "optical_permittivity_11": {"r²SCAN+rVV10": 5.77, "r²SCAN": 5.76, "PBEsol": 6.3, "LDA": 6.16, "HSE06": 5.36}, "e33_C_per_m2": {"r²SCAN+rVV10": 1.14, "r²SCAN": 1.09, "PBEsol": 1.15, "LDA": 1.19, "HSE06": 1.16}, "e31_C_per_m2": {"r²SCAN+rVV10": -0.35, "r²SCAN": -0.31, "PBEsol": -0.33, "LDA": -0.38, "HSE06": -0.29}, "e15_C_per_m2": {"r²SCAN+rVV10": -0.3, "r²SCAN": -0.27, "PBEsol": -0.28, "LDA": -0.31, "HSE06": -0.27}, "d33_pm_per_V": {"r²SCAN+rVV10": 5.2, "r²SCAN": 4.9, "PBEsol": 5.5, "LDA": 5.5, "HSE06": 5.1}, "d31_pm_per_V": {"r²SCAN+rVV10": -2.1, "r²SCAN": -1.9, "PBEsol": -2.2, "LDA": -2.2, "HSE06": -1.9}, "d15_pm_per_V": {"r²SCAN+rVV10": -3.8, "r²SCAN": -3.3, "PBEsol": -3.8, "LDA": -4.0, "HSE06": -3.2}, "d33f_pm_per_V": {"r²SCAN+rVV10": 3.72, "r²SCAN": 3.6, "PBEsol": 3.99, "LDA": 3.87, "HSE06": 3.79}, "e31f_C_per_m2": {"r²SCAN+rVV10": -0.75, "r²SCAN": -0.68, "PBEsol": -0.74, "LDA": -0.81, "HSE06": -0.69}, "thickness_coupling_kt2_percent": {"r²SCAN+rVV10": 3.6, "r²SCAN": 3.3, "PBEsol": 3.6, "LDA": 3.8, "HSE06": 3.7}, "C33_GPa": {"r²SCAN+rVV10": 307, "r²SCAN": 303, "PBEsol": 288, "LDA": 309, "HSE06": 305}, "C11_GPa": {"r²SCAN+rVV10": 305, "r²SCAN": 302, "PBEsol": 288, "LDA": 306, "HSE06": 309}, "C12_GPa": {"r²SCAN+rVV10": 134, "r²SCAN": 130, "PBEsol": 127, "LDA": 138, "HSE06": 131}, "C13_GPa": {"r²SCAN+rVV10": 108, "r²SCAN": 104, "PBEsol": 102, "LDA": 112, "HSE06": 105}, "C44_GPa": {"r²SCAN+rVV10": 80, "r²SCAN": 81, "PBEsol": 76, "LDA": 79, "HSE06": 84}, "sound_speed_along_c_km_per_s": {"r²SCAN+rVV10": 7.55, "r²SCAN": 7.52, "PBEsol": 7.33, "LDA": 7.49, "HSE06": 7.56}, "gap_eV": {"r²SCAN+rVV10": 2.04, "r²SCAN": 2.04, "PBEsol": 1.72, "LDA": 1.72, "HSE06": 3.06}, "lattice_constants_A": {"r²SCAN+rVV10": [3.239, 5.203], "r²SCAN": [3.246, 5.216], "PBEsol": [3.242, 5.21], "LDA": [3.212, 5.162], "HSE06": [3.246, 5.209]}, "what_explains_them_in_r²SCAN+rVV10": {"c_over_a": 1.607, "mean_u": 0.3804, "least_and_most_buckling_of_a_column_A": [0.41, 0.7], "volume_per_cation_site_A3": 23.63, "density_g_per_cm3": 5.581, "by_element": {"Ga": {"coordination": 3.9, "bond_A": 1.949, "bader_charge_e": 1.65, "born_charge_11_33_e": [2.69, 2.81], "shift_against_N_pm_per_MV_per_cm": 0.29, "shift_against_N_pm_per_percent_of_strain": 0.79}, "Ca": {"coordination": 4.0, "bond_A": 2.254, "bader_charge_e": 1.45, "born_charge_11_33_e": [2.18, 2.43], "shift_against_N_pm_per_MV_per_cm": 0.26, "shift_against_N_pm_per_percent_of_strain": 2.56}, "Ti": {"coordination": 3.9, "bond_A": 1.941, "bader_charge_e": 2.05, "born_charge_11_33_e": [3.55, 4.04], "shift_against_N_pm_per_MV_per_cm": 0.46, "shift_against_N_pm_per_percent_of_strain": 1.9}, "N": {"coordination": 3.8, "bond_A": 1.954, "bader_charge_e": -1.67, "born_charge_11_33_e": [-2.72, -2.88]}}, "largest_shear_stress_that_the_held_shape_leaves_GPa": 0.3, "effective_polar_frequency_11_33_per_cm": [529, 470], "ions'_part_of_the_permittivity_33": {"linear": 7.0, "between fields of ±1 MV/cm": 7.0}, "with_the_ions_clamped": {"e33_C_per_m2": -0.88, "C33_GPa": 408}, "ions'_part_of_e33_C_per_m2": {"linear": 2.03, "between strains of ±0.5%": 2.03}}}}, "changes": {"from": "GaN, stress-free", "the wurtzite phase's static permittivity along c": {"r²SCAN+rVV10": 2.47, "r²SCAN": 2.51, "PBEsol": 2.75, "LDA": 2.69, "HSE06": 2.49, "methods_agree_on_the_sign": "yes"}, "the wurtzite phase's e33, in C/m²": {"r²SCAN+rVV10": 0.35, "r²SCAN": 0.36, "PBEsol": 0.4, "LDA": 0.38, "HSE06": 0.39, "methods_agree_on_the_sign": "yes"}, "the wurtzite phase's d33 with its plane clamped, in pm/V": {"r²SCAN+rVV10": 1.76, "r²SCAN": 1.78, "PBEsol": 2.03, "LDA": 1.89, "HSE06": 1.87, "methods_agree_on_the_sign": "yes"}, "the wurtzite phase's thickness coupling kt², in %": {"r²SCAN+rVV10": 2.0, "r²SCAN": 1.9, "PBEsol": 2.1, "LDA": 2.1, "HSE06": 2.1, "methods_agree_on_the_sign": "yes"}, "the wurtzite phase's C33, in GPa": {"r²SCAN+rVV10": -97, "r²SCAN": -96, "PBEsol": -94, "LDA": -100, "HSE06": -96, "methods_agree_on_the_sign": "yes"}}, "r²SCAN+rVV10_structure_of_the_wurtzite_phase": {"cell_A": [[9.716, 0.0, 0.0], [0.0, 11.22, 0.0], [0.0, 0.0, 10.407]], "fractional_positions": {"Ga": "0.9996 0.9993 0.9998; 0.1657 0.2474 0.9966; 0.0013 0.1648 0.2503; 0.1603 0.4089 0.2529; 0.9987 0.9992 0.5018; 0.1650 0.2517 0.5017; 0.9978 0.1671 0.7493; 0.1632 0.4121 0.7463; 0.0040 0.5003 0.9964; 0.1606 0.7535 0.0058; 0.9979 0.6664 0.2562; 0.1615 0.9203 0.2516; 0.9974 0.5009 0.5053; 0.1582 0.7532 0.5009; 0.9993 0.6679 0.7488; 0.1608 0.9177 0.7544; 0.3312 0.9962 0.9987; 0.5002 0.2556 0.0021; 0.3320 0.1704 0.2457; 0.5020 0.4099 0.2549; 0.4999 0.2473 0.4977; 0.3332 0.1583 0.7534; 0.3293 0.4951 0.0142; 0.5015 0.7478 0.0037; 0.5059 0.9235 0.2550; 0.5065 0.7518 0.4985; 0.4981 0.9136 0.7496; 0.8330 0.2550 0.9948; 0.6668 0.1635 0.2541; 0.6704 0.9978 0.5056; 0.8348 0.2467 0.5005; 0.6669 0.1677 0.7450; 0.8365 0.4185 0.7505; 0.6661 0.5008 0.9978; 0.8390 0.7486 0.9967; 0.8333 0.9216 0.2559; 0.6741 0.5014 0.5018; 0.8371 0.7529 0.5031; 0.6741 0.6707 0.7472; 0.8404 0.9148 0.7493", "Ca": "0.3328 0.0062 0.4968; 0.5002 0.4098 0.7448; 0.3318 0.6686 0.7646; 0.6661 0.0042 0.9846", "Ti": "0.3302 0.6680 0.2334; 0.3278 0.4996 0.4846; 0.8359 0.4149 0.2476; 0.6713 0.6682 0.2497", "N": "0.9971 0.0021 0.1882; 0.1626 0.2494 0.1842; 0.0005 0.1665 0.4382; 0.1552 0.4173 0.4376; 0.9995 0.0050 0.6889; 0.1658 0.2466 0.6907; 0.9973 0.1673 0.9388; 0.1687 0.4154 0.9388; 0.9993 0.4996 0.1890; 0.1596 0.7507 0.1960; 0.9959 0.6622 0.4406; 0.1447 0.9081 0.4311; 0.0013 0.4994 0.6916; 0.1478 0.7599 0.6838; 0.0040 0.6632 0.9404; 0.1636 0.9162 0.9460; 0.3333 0.9997 0.1933; 0.5039 0.2485 0.1908; 0.3302 0.1966 0.4251; 0.5081 0.4199 0.4437; 0.3282 0.9941 0.7112; 0.4963 0.2219 0.6768; 0.3349 0.1672 0.9443; 0.4956 0.4239 0.9645; 0.3299 0.4948 0.2096; 0.5060 0.7503 0.1974; 0.3322 0.6708 0.4270; 0.5213 0.9080 0.4355; 0.3095 0.4928 0.6563; 0.5196 0.7545 0.6799; 0.3292 0.6630 0.9922; 0.4779 0.8995 0.9348; 0.6705 0.0017 0.2013; 0.8339 0.2524 0.1895; 0.6695 0.1662 0.4411; 0.8362 0.4141 0.4319; 0.6717 0.9984 0.6977; 0.8349 0.2537 0.6867; 0.6655 0.1979 0.9270; 0.8364 0.4224 0.9417; 0.6698 0.5006 0.1945; 0.8343 0.7505 0.1909; 0.6741 0.6646 0.4315; 0.8349 0.9165 0.4435; 0.6893 0.5109 0.6826; 0.8374 0.7510 0.6884; 0.6685 0.6666 0.9420; 0.8561 0.9040 0.9322"}}, "run_times": ["one phase's search with PET-MAD, and its r²SCAN+rVV10 relaxations in our DFT code, 2 runs (96 atoms): 123 to 170 s each on 8 vCPUs (AMD EPYC).", "r²SCAN+rVV10 relaxations and responses to fields and strains, for 1 phase, in our DFT code (96 atoms): 123 s on one H200.", "the phases relaxed again in r²SCAN, in our DFT code, with steps from PET-MAD (96 atoms): 78 s on 8 vCPUs (AMD EPYC).", "r²SCAN relaxations and responses to fields and strains, for 1 phase, in our DFT code (96 atoms): 85 s on one H200.", "the phases relaxed again in PBEsol, in our DFT code, with steps from PET-MAD (96 atoms): 63 s on 8 vCPUs (AMD EPYC).", "PBEsol relaxations and responses to fields and strains, for 1 phase, in our DFT code (96 atoms): 78 s on one H200.", "the phases relaxed again in LDA, in our DFT code, with steps from PET-MAD (96 atoms): 53 s on 8 vCPUs (AMD EPYC).", "LDA relaxations and responses to fields and strains, for 1 phase, in our DFT code (96 atoms): 58 s on one H200.", "HSE06 relaxations and responses to fields and strains, for 1 phase, in our DFT code (96 atoms): 213 s on one H200."]}